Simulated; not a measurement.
{"formula": "Sc4Ag3Zn", "space_group": "P4/mmm", "property": "plasma frequency and Fermi velocity", "method": {"name": "r²SCAN", "program": "The DFT code and BoltzTraP2 26.3.1", "known_error": "In our tests on 28 metals, its plasma frequencies missed the measured ones by 13% in the median and were mostly too high, most of all in the magnets Fe and FeSn, at 1.7 and 2.6 times the measured."}, "notes": ["BoltzTraP2 interpolated the bands from 840 irreducible k-points. The sums over the Fermi surface are at 300 K, without spin–orbit coupling. The plasma frequency is Drude's, unscreened. All electrons are taken to have one mean free path λ, which isn't calculated. Correlations that make electrons heavier are left out."], "values": {"plasma_frequency_eV": 4.27, "rms_fermi_velocity_1e5_m_per_s": 4.54, "resistivity_times_mean_free_path_1e-16_ohm_m2": 12.6, "lowest_plasma_frequency_eV": 3.5, "highest_plasma_frequency_eV": 4.61, "resistivity_times_mean_free_path_along_best_axis_1e-16_ohm_m2": 11.0, "resistivity_times_mean_free_path_along_worst_axis_1e-16_ohm_m2": 18.1}, "structure": {"cell": {"a": 3.392, "c": 13.594}, "sites": [["Sc", "2g", 0, 0, 0.1266], ["Sc", "2g", 0, 0, 0.3808], ["Ag", "1c", 0.5, 0.5, 0], ["Ag", "2h", 0.5, 0.5, 0.255], ["Zn", "1d", 0.5, 0.5, 0.5]], "relaxed_in": "r²SCAN", "starting_structure": "a calculated one from the Alexandria database"}, "ground_state": {"method": "r²SCAN", "program": "dft", "energy_above_hull_meV_per_atom": 0, "magnetic_order": "none"}, "notes_on_the_results": {"notes": ["The plasma frequency is 4.61 eV in the ab plane and 3.50 along c, with a root mean square of 4.27. On their own k-mesh, these sums have 0.66 states per eV and atom at the Fermi level.", "The resistivity times λ is 11.0 × 10⁻¹⁶ Ω m² in the ab plane and 18.1 along c, with a harmonic mean of 12.6."]}, "run_times": {"this_property": ["r²SCAN single point with band energies, 2 runs (8 atoms, 256 k-points): 25 s (bands at 63 k-points) and 35 s (bands at 144 k-points) on 4 vCPUs (AMD EPYC).", "r²SCAN single point with band energies, 5 runs (8 atoms, 256 k-points): from 14 s (bands at 330 k-points) to 26 s (bands at 840 k-points) on 16 vCPUs (AMD EPYC), summing to 93 s.", "BoltzTraP2, band interpolation and Boltzmann transport, 4 runs (8 atoms, 7 bands): from 14 s (330 irreducible k-points) to 19 s (840 irreducible k-points) on 4 vCPUs (AMD EPYC), summing to 65 s.", "Together these used 33 vCPU-minutes."]}}